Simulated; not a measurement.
{"formula": "ZrRhPdZn", "space_group": "F-43m", "property": "optical response and colour of a metal", "method": {"name": "r²SCAN", "program": "dft", "known_error": "In our tests on 21 metals, its reflectance near 633 nm missed the measured one by 4 percentage points in the median, but by 19 to 28 in copper, TiN and AuAl₂, and in an earlier test by 38 in VN."}, "notes": ["The spectrum is that of independent particles, without local fields or spin–orbit coupling. The free electrons' damping isn't calculated, but taken as 0.1 eV. The transitions between bands are smeared by 0.1 eV, and their lifetimes, which would smooth peaks and dips, are left out.", "A reflectance is a flat surface's at normal incidence, and the colour is that of its mirror reflection in daylight. They and ε are means over polarisations. The film is free-standing and has that mean ε, and the sunlight is AM1.5G. The sphere is far smaller than the wavelength, and a value for a range is a mean over photon energy. The dip is the lowest clear local minimum from 390 to 750 nm, and its place is only rough.", "The lowest plasmon is taken as the first energy at which ε₁ rises through zero with an ε₂ under 2, or under 5 if that zero is sharp. The strongest peak of energy loss can lie far higher. Over 8 eV ε₁ often grazes zero, so the plasmon can be many eV wide, and another zero could have counted. Its energy hasn't been tested against measurement."], "values": {"unscreened_plasma_energy_of_free_electrons_eV": 5.12, "lowest_plasmon_eV": 13.48, "interband_onset_eV": null, "reflectance_percent": {"450 nm": 43, "550 nm": 41, "633 nm": 39, "650 nm": 41}, "permittivity_at_633_nm": {"ε1": 2.1, "ε2": 10}, "dip_in_reflectance": {"wavelength_nm": 600, "reflectance_percent": 38}, "interband_ε2": {"0.5 eV": 83, "0.75 eV": 29, "1 eV": 30, "1.25 eV": 15, "1.5 eV": 14, "2 eV": 10, "3 eV": 17, "5 eV": 13}, "colour_CIELAB": {"L*": 70, "a*": -1, "b*": -4, "C*": 4}, "sunlight_absorbed_by_an_opaque_piece_percent": 44, "daylight_through_a_10_nm_film_percent": 35, "absorption_of_a_small_sphere_in_water_um2_per_um3": {"400 to 700 nm": 14, "700 to 1350 nm": 7.9}, "mean_interband_ε2_from_800_to_2500_nm": 28}, "structure": {"cell": {"a": 6.327}, "sites": [["Zr", "4a", 0, 0, 0], ["Rh", "4c", 0.25, 0.25, 0.25], ["Pd", "4d", 0.75, 0.75, 0.75], ["Zn", "4b", 0.5, 0.5, 0.5]], "relaxed_in": "r²SCAN", "starting_structure": "a calculated one from the Alexandria database"}, "ground_state": {"method": "r²SCAN", "program": "dft", "energy_above_hull_meV_per_atom": 56, "magnetic_order": "none"}, "notes_on_the_results": {"notes": ["The mean ε₁ first rises through zero at 1.86 eV, but with an ε₂ of 11 that is too damped to count as a plasmon. The lowest zero that is sharp, or has little loss, is the plasmon at 13.48 eV.", "Up to 8 eV, the mean ε₂ of the transitions between bands has local peaks of 18 at 3.4 eV, 15 at 4.7 eV and 7.1 at 6.7 eV. It is already over 1 at 0.3 eV, the lowest energy that is looked at, so no onset is given. A clear window, in which it stays under 1 just above the plasmon, is looked for only where the plasmon lies under 5 eV.", "Between 0.5 and 5 eV, a small sphere of it in water absorbs with its most prominent peak at 4.08 eV, where its cross-section for each volume is 38 μm² per μm³ and ε is −0.24 + 10i. The sphere's plasmon needs ε₁ near −3.5 and a small ε₂."]}, "run_times": {"this_property": ["r²SCAN single point with independent-particle optics (4 atoms, 1,024 k-points, 65 bands, k·p interpolation between the k-points): 37 s on 4 vCPUs (Intel Xeon)."]}}